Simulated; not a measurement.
{"formula": "Ba2CaBi2", "space_group": "Cmc2_1", "property": "Seebeck coefficient against doping and temperature", "of": {"carriers": "electrons"}, "method": {"name": "Boltzmann equation at a constant relaxation time, on r²SCAN's bands with spin–orbit coupling and without rVV10", "program": "The DFT code and BoltzTraP2 26.3.1", "known_error": "In our tests on 18 doped crystals with gaps under 1 eV in r²SCAN, it missed 76 measured coefficients by 24 μV/K in the median, and nine in ten by under 100. Our checks add no k-points between the lines that a note describes, so a value can occasionally be off by several times what they show, above all where many bands cross near an edge, as in a supercell."}, "notes": ["Each mass is that of one parabolic band with as many electrons and the same conductivity or Seebeck coefficient. Those are of the electrons alone, and count the undoped crystal's own among them.", "The values without an axis are for grains of all orientations side by side.", "While one sign of carrier conducts, the coefficient depends on how the relaxation time changes with energy, and not on its length. The second set of values has scattering in proportion to the density of states, which in doped crystals missed measurements by more, nearly always falling short, and sometimes had the wrong sign.", "Doping only moves the Fermi level in the static crystal's bands, which is crude at 10²¹ per cm³. Phonon drag and polarons are left out, and whether the crystal can be so doped or so heated isn't calculated.", "The remaining notes are on the crystal's structure and ground state.", "Without spin–orbit coupling, the gap in r²SCAN+rVV10 of a compound of Pb, Bi or Po can be far wider than the real one, as it is in PbTe and Bi₂Te₃.", "With spin–orbit coupling a gap in r²SCAN+rVV10 is usually too narrow, so it needn't be nearer the real one than the gap without."], "caution": "Some of these results are doubtful; see the notes after them.", "structure": {"cell": {"a": 5.169, "b": 19.292, "c": 8.694}, "sites": [["Ba", "4a", 0, 0.0361, 0], ["Ba", "4a", 0, 0.2018, 0.3338], ["Ca", "4a", 0, 0.404, 0.1521], ["Bi", "4a", 0, 0.1762, 0.7428], ["Bi", "4a", 0, 0.438, 0.7903]], "relaxed_in": "r²SCAN+rVV10", "starting_structure": "a calculated one from the Alexandria database"}, "values": {"net_doping_per_cm3": [1e+18, 1e+19, 1e+20, 1e+21], "seebeck_coefficient_microvolt_per_K": {"300 K": [-385, -197, -63, -41], "600 K": [-484, -290, -128, -67], "900 K": [-472, -362, -190, -87]}, "seebeck_coefficient_with_scattering_by_density_of_states_microvolt_per_K": {"300 K": [-334, -150, -28, 19], "600 K": [-421, -227, -61, 39], "900 K": [-443, -280, -99, 32]}, "seebeck_coefficient_by_axis_microvolt_per_K": {"a": {"300 K": [-385, -196, -63, -34], "600 K": [-482, -288, -125, -56], "900 K": [-472, -356, -182, -72]}, "b": {"300 K": [-388, -200, -66, -28], "600 K": [-485, -291, -124, -43], "900 K": [-494, -354, -176, -63]}, "c": {"300 K": [-385, -197, -61, -58], "600 K": [-488, -294, -141, -98], "900 K": [-457, -386, -222, -123]}}, "conductivity_over_relaxation_time_1e18_per_ohm_m_s": {"300 K": [0.072, 0.7, 5.9, 32], "600 K": [0.063, 0.62, 5.4, 29], "900 K": [0.066, 0.52, 4.5, 25]}, "conductivity_over_relaxation_time_by_axis_1e18_per_ohm_m_s": {"a": {"300 K": [0.13, 1.3, 11, 52], "600 K": [0.12, 1.2, 9.9, 47], "900 K": [0.12, 0.94, 8.2, 41]}, "b": {"300 K": [0.039, 0.38, 3.4, 14], "600 K": [0.035, 0.35, 3.0, 13], "900 K": [0.035, 0.28, 2.5, 11]}, "c": {"300 K": [0.043, 0.42, 3.5, 30], "600 K": [0.038, 0.37, 3.3, 27], "900 K": [0.043, 0.33, 3.0, 24]}}, "undoped_seebeck_coefficient_microvolt_per_K": {"600 K": -333, "900 K": -273}, "undoped_seebeck_coefficient_with_scattering_by_density_of_states_microvolt_per_K": {"600 K": -614, "900 K": -432}, "undoped_seebeck_coefficient_by_axis_microvolt_per_K": {"a": {"600 K": -390, "900 K": -286}, "b": {"600 K": -591, "900 K": -389}, "c": {"600 K": -53, "900 K": -165}}, "undoped_conductivity_over_relaxation_time_1e18_per_ohm_m_s": {"600 K": 0.0013, "900 K": 0.034}, "undoped_conductivity_over_relaxation_time_by_axis_1e18_per_ohm_m_s": {"a": {"600 K": 0.0023, "900 K": 0.06}, "b": {"600 K": 0.00059, "900 K": 0.016}, "c": {"600 K": 0.001, "900 K": 0.025}}, "undoped_carriers_of_each_sign_per_cm3": {"600 K": 1.4e+16, "900 K": 4.7e+17}, "fermi_level_above_the_conduction_band_bottom_eV": {"300 K": [-0.05, 0.02, 0.16, 0.43], "600 K": [-0.16, -0.04, 0.14, 0.4], "900 K": [-0.29, -0.12, 0.09, 0.37]}, "conductivity_mass_in_electron_masses": {"300 K": [0.39, 0.4, 0.48, 0.89], "600 K": [0.44, 0.45, 0.52, 0.97], "900 K": [0.54, 0.55, 0.62, 1.1]}, "seebeck_mass_in_electron_masses": {"300 K": [0.43, 0.44, 0.46, 1.4], "600 K": [0.46, 0.47, 0.53, 1.1], "900 K": [0.55, 0.56, 0.63, 1.0]}, "highest_power_factor_over_relaxation_time_1e10_W_per_m_K2_s": {"300 K": 5.3, "600 K": 14, "900 K": 21}, "doping_at_that_power_factor_per_cm3": {"300 K": 9e+20, "600 K": 8e+20, "900 K": 6e+20}, "seebeck_coefficient_at_that_power_factor_microvolt_per_K": {"300 K": -42, "600 K": -75, "900 K": -110}, "with_a_coefficient_of_at_least_100_microvolt_per_K": {"highest_power_factor_over_relaxation_time_1e10_W_per_m_K2_s": {"300 K": 3.0, "600 K": 9.6}, "doping_at_that_power_factor_per_cm3": {"300 K": 2e+19, "600 K": 2e+20}, "seebeck_coefficient_at_that_power_factor_microvolt_per_K": {"300 K": -138, "600 K": -100}}, "gap_of_these_bands_eV": 0.83}, "ground_state": {"method": "r²SCAN+rVV10", "program": "dft", "energy_above_hull_meV_per_atom": 1, "magnetic_order": "none"}, "notes_on_the_results": {"notes": ["The undoped crystal's own electrons and holes change the coefficient by 10 μV/K or more up to 10¹⁸ per cm³ at 900 K, and the second set's often at heavier doping and lower temperature too. Those values hang on the gap, and on giving electrons and holes the same relaxation time. r²SCAN usually makes a gap too narrow. HSE06 gives these bands a gap of 0.95 eV.", "The bands have a gap of 0.83 eV, against a gap of 1.19 eV without spin–orbit coupling.", "Within 0.3 eV of their bottom, the conduction bands have minima at the zone-boundary point k = (0, 1, 0) (one valley) and at Γ (one valley, 0.30 eV higher). Here k is in the reciprocal axes of the conventional cell. Valleys with a barrier of under 15 meV between them count as one. Where two bands cross, the interpolation can make the crossing look like a valley.", "The sums count the calculated bands' states within 1.2 eV of the band edges, with BoltzTraP2's limit on the Fermi function's argument (fd._FD_XMAX) set to 60. For the second set, our script finds the mean squared velocity at each energy in bins of 0.005 meV, on up to eight randomly shifted k-meshes.", "BoltzTraP2 interpolated the bands from 189 k-points that symmetry leaves distinct, and misses further points near the edges by about 2 meV. The crystal's lattice planes lie up to 9.6 Å apart, so each k-point near a band edge was put on a line of 16 across the zone, at right angles to those planes. As a check, the sums were repeated with lines of half as many, and with a Fourier series that is smoother from one line to the next, each time with other random shifts. That changes the given tables of Seebeck coefficients and conductivities by 3% or less, with a coefficient's size taken as at least 86 μV/K and at most 500.", "The undoped values hang on the gap, and the coefficient above all on the assumption that electrons and holes have the same relaxation time. At 600 K they hold only for a perfect crystal, since a real one's defects can outnumber so few carriers. At 300 K so few carriers cross the gap that they aren't given.", "The highest power factor is sought among the dopings of 10¹⁷ to 10²¹ per cm³ that give the coefficient the carriers' own sign, and leave the Fermi level within 0.5 eV of the gap. At 300 and 600 K its coefficient is under 100 μV/K in size, so the carriers' own conduction of heat would leave a poor thermoelectric."]}, "run_times": {"this_property": ["r²SCAN single point, 2 runs (10 atoms): 14 s (24 k-points) and 33 s (120 k-points) on 4 vCPUs (AMD EPYC).", "r²SCAN single point with band energies, 2 runs (10 atoms, 24 k-points): 16 s (bands at 8 k-points) and 36 s (bands at 49 k-points) on 4 vCPUs (AMD EPYC).", "r²SCAN+SOC single point with band energies, 3 runs (10 atoms, 24 k-points): from 29 s (bands at 22 k-points) to 41 s (bands at 45 k-points) on 16 vCPUs (AMD EPYC), summing to 1.8 min.", "r²SCAN+SOC single point with band energies (10 atoms, 24 k-points, bands at 128 k-points): 6.5 min on 16 vCPUs (Intel Xeon).", "BoltzTraP2, band interpolation and Boltzmann transport, 3 runs (10 atoms, 26 bands): from 16 s (110 irreducible k-points) to 20 s (189 irreducible k-points) on 4 vCPUs (AMD EPYC), summing to 52 s.", "BoltzTraP2, band interpolation and search for valleys (10 atoms, 26 bands, 67 irreducible k-points): 3 s on 4 vCPUs (Intel Xeon).", "Together these used 2.4 vCPU-hours."]}}